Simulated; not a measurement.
{"formula": "VBrF", "space_group": "C2/m", "property": "electric field gradients and quadrupole couplings", "method": {"name": "r²SCAN+U+rVV10 (U = 1 eV on V)", "program": "dft", "known_error": "In our tests on 74 crystals, none a known magnet or with a U, 83 quadrupole couplings lay typically 10% from the measured ones, but small ones can be far off, and in four salts with nearly degenerate d orbitals Fe's Mössbauer splittings were mostly 1.6 to 3 times too large."}, "notes": ["The gradients are for atoms at rest. Vzz is the tensor's principal value of largest size. A coupling is the size of eQVzz/h, for the isotope's tabulated quadrupole moment Q (Stone, IAEA, INDC(NDS)-0833, 2021). A site's number counts its element's sites in the structure's order.", "The remaining notes are on the crystal's structure and ground state.", "In our tests on five chlorides and bromides, the gap in r²SCAN with a U was up to 1.5 eV too narrow. We have tested no fluoride, whose gap may be several eV too narrow.", "r²SCAN+U+rVV10 can choose the wrong magnetic order, or give one to a crystal that really has none."], "caution": "The crystal's structure or ground state is in some doubt; see the notes after the results.", "values": {"sites": {"V1": {"Vzz_1e21_V_per_m2": 1.08, "asymmetry": 0.65, "isotope": "51V", "quadrupole_coupling_size_MHz": 1.36, "highest_NQR_line_MHz": 0.279}, "V2": {"Vzz_1e21_V_per_m2": -2.26, "asymmetry": 0.48, "isotope": "51V", "quadrupole_coupling_size_MHz": 2.85, "highest_NQR_line_MHz": 0.595}, "Br": {"Vzz_1e21_V_per_m2": -6.09, "asymmetry": 0.78, "Vzz_axis": "at 49° to its shortest bond (to V)", "isotope": "79Br", "quadrupole_coupling_size_MHz": 45.5, "highest_NQR_line_MHz": 24.9}, "F": {"Vzz_1e21_V_per_m2": -5.94, "asymmetry": 0.33}}}, "structure": {"cell": {"a": 11.802, "b": 3.463, "c": 5.789, "beta": 100.6}, "sites": [["V", "2a", 0, 0, 0], ["V", "2d", 0, 0.5, 0.5], ["Br", "4i", 0.1498, 0, 0.7129], ["F", "4i", 0.4324, 0, 0.8068]], "relaxed_in": "r²SCAN+U+rVV10 (U = 1 eV on V)", "starting_structure": "a calculated one from the Alexandria database"}, "ground_state": {"method": "r²SCAN+U+rVV10", "program": "dft", "energy_above_hull_meV_per_atom": 82, "magnetic_order": "antiferromagnetic"}, "notes_on_the_results": {"notes": ["By Löwdin's projections, Br's p orbital along the axis of Vzz holds 1.82 electrons, and the two across it 1.81 each on average. These counts move charge from anions to cations, so they compare only between sites with like neighbours, and to about 0.03 electron. In our tests an imbalance of under 0.2 electron followed the gradient poorly.", "The gradients are those of the magnetic state, whose order, uneven filling of the orbitals or slight distortion can give a site a gradient or an asymmetry that the structure's symmetry forbids. Where it makes a site's atoms differ, the largest is given. Vzz runs from −6.09 to −5.91 at Br and from −5.94 to −5.62 at F. An NQR line leaves out the hyperfine field of that order, which would split it.", "The remaining notes are on the crystal's structure and ground state.", "In its magnetic order, a distortion shifts atoms by up to 0.03 Å, which is averaged out in the structure that is given."]}, "run_times": {"this_property": ["r²SCAN+U+rVV10 single point with electric field gradients (24 atoms, 96 k-points, spin-polarised): 85 s on 16 vCPUs (Intel Xeon).", "r²SCAN+U+rVV10 single point (24 atoms, 96 k-points, spin-polarised): 2.4 min on 16 vCPUs (Intel Xeon).", "Together these used 62 vCPU-minutes."]}}